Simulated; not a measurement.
{"formula": "LuRhSn", "space_group": "P-62m", "property": "plasma frequency and Fermi velocity", "method": {"name": "r²SCAN", "program": "The DFT code and BoltzTraP2 26.3.1", "known_error": "In our tests on 28 metals, its plasma frequencies missed the measured ones by 13% in the median and were mostly too high, most of all in the magnets Fe and FeSn, at 1.7 and 2.6 times the measured."}, "notes": ["BoltzTraP2 interpolated the bands from 247 irreducible k-points. The sums over the Fermi surface are at 300 K, without spin–orbit coupling. The plasma frequency is Drude's, unscreened. All electrons are taken to have one mean free path λ, which isn't calculated. Correlations that make electrons heavier are left out."], "caution": "The crystal's structure or ground state is in some doubt; see the notes after the results.", "structure": {"cell": {"a": 7.554, "c": 3.645}, "sites": [["Lu", "3f", 0.4005, 0, 0], ["Rh", "1a", 0, 0, 0], ["Rh", "2d", "1/3", "2/3", 0.5], ["Sn", "3g", 0.7321, 0, 0.5]], "relaxed_in": "r²SCAN", "starting_structure": "a calculated one from the Materials Project"}, "values": {"plasma_frequency_eV": 3.57, "rms_fermi_velocity_1e5_m_per_s": 4.27, "resistivity_times_mean_free_path_1e-16_ohm_m2": 18.3, "lowest_plasma_frequency_eV": 3.22, "highest_plasma_frequency_eV": 4.17, "resistivity_times_mean_free_path_along_best_axis_1e-16_ohm_m2": 13.9, "resistivity_times_mean_free_path_along_worst_axis_1e-16_ohm_m2": 21.8}, "ground_state": {"method": "r²SCAN", "program": "dft", "energy_above_hull_meV_per_atom": 0, "magnetic_order": "none"}, "notes_on_the_results": {"notes": ["The plasma frequency is 3.22 eV in the ab plane and 4.17 along c, with a root mean square of 3.57. On their own k-mesh, these sums have 0.54 states per eV and atom at the Fermi level.", "The resistivity times λ is 21.8 × 10⁻¹⁶ Ω m² in the ab plane and 13.9 along c, with a harmonic mean of 18.3.", "The remaining notes are on the crystal's structure and ground state.", "Learned potentials relaxed some other structures of this formula and put them higher, and DFT didn't calculate them, so one may still be lower."]}, "run_times": {"this_property": ["r²SCAN single point with band energies (9 atoms, 297 k-points, bands at 49 k-points): 32 s on 4 vCPUs (AMD EPYC).", "r²SCAN single point with band energies, 4 runs (9 atoms, 297 k-points): from 18 s (bands at 120 k-points) to 30 s (bands at 320 k-points) on 16 vCPUs (AMD EPYC), summing to 99 s.", "BoltzTraP2, band interpolation and Boltzmann transport, 3 runs (9 atoms, 6 bands): from 5 s (49 irreducible k-points) to 5 s (247 irreducible k-points) on 4 vCPUs (AMD EPYC), summing to 15 s.", "Together these used 30 vCPU-minutes."]}}